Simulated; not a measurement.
{"formula": "Nb6VRu5", "space_group": "Cmmm", "property": "relaxed structure and formation energy", "method": {"name": "r²SCAN", "program": "dft", "known_error": "On alloys and other crystals with few anions or none in our tests, it missed measured formation enthalpies by 0.05 eV per atom and volumes by 1.5% on average. Its competing phases and elements may have used any of our builds. Put on one zero, their energies agreed within 0.13 meV per atom in nine of ten, but about one magnetic run in fifty ended in another state."}, "notes": ["A learned potential took the relaxation's first steps, and DFT finished it. No distortion of lower symmetry was looked for, except any that an order of spins or orbitals brings, so the crystal may be unstable against one.", "The hull is built from a list of measured and predicted phases of these elements, in the same method. Most of those were relaxed by a learned potential and then loosely by DFT, which in a few left the potential's cell as it was.", "In our tests the cohesive energies of 22 transition metals missed by 0.4 eV per atom on average, and a compound carries its elements' errors in proportion.", "The states at the Fermi level are averaged over about 0.1 eV.", "A label such as Nb1 counts that element's sites, in the structure's order.", "The formation energy is relative to bcc Nb, bcc V and hcp Ru.", "Our list of phases has no other structure of this formula, so none was compared."], "structure": {"cell": {"a": 4.443, "b": 13.381, "c": 6.327}, "sites": [["Nb", "4k", 0, 0, 0.2447], ["Nb", "8n", 0, 0.3377, 0.246], ["V", "2b", 0.5, 0, 0], ["Ru", "2c", 0.5, 0, 0.5], ["Ru", "4i", 0, 0.1694, 0], ["Ru", "4j", 0, 0.1698, 0.5]], "relaxed_in": "r²SCAN", "before_relaxation": {"source": "a calculated one from the Alexandria database", "space_group": "Cmmm", "cell": {"a": 4.476, "b": 13.54, "c": 6.344}, "sites": [["Nb", "4k", 0, 0, 0.2454], ["Nb", "8n", 0, 0.3383, 0.247], ["V", "2b", 0.5, 0, 0], ["Ru", "2c", 0.5, 0, 0.5], ["Ru", "4i", 0, 0.1703, 0], ["Ru", "4j", 0, 0.1709, 0.5]]}}, "values": {"formation_energy_eV_per_atom": -0.27, "energy_above_hull_meV_per_atom": 34, "cohesive_energy_eV_per_atom": 6.5, "band_gap_eV": 0.0, "states_at_fermi_level_per_eV_per_atom": 0.81, "unenhanced_sommerfeld_coefficient_mJ_per_K2_per_mol_of_atoms": 1.91, "density_g_per_cm3": 9.83, "volume_Å3_per_atom": 15.67, "magnetic_order": "none", "dimensions_of_bonding": 3, "is_polar": false, "nearest_neighbours_Å": {"Nb–V": 2.67, "Nb–Ru": 2.7}, "neighbours": {"Nb1": "2 V at 2.71 Å, 6 Ru (4 at 2.75 and 2 at 2.79 Å) and 6 Nb (1 at 3.10, 4 at 3.11 and 1 at 3.23 Å)", "Nb2": "1 V at 2.67 Å, 7 Ru at 2.70 to 2.76 Å and 6 Nb (3 at 3.11, 1 at 3.21 and 2 at 3.23 Å)", "V": "8 Nb (4 at 2.67 and 4 at 2.71 Å) and 6 Ru (2 at 3.16 and 4 at 3.17 Å)", "Ru1": "8 Nb (4 at 2.70 and 4 at 2.75 Å), 2 V at 3.16 Å and 4 Ru at 3.18 Å", "Ru2": "8 Nb (4 at 2.71, 2 at 2.74 and 2 at 2.75 Å), 4 Ru (2 at 3.10 and 2 at 3.16 Å) and 2 V at 3.17 Å", "Ru3": "8 Nb (4 at 2.74, 2 at 2.76 and 2 at 2.79 Å) and 6 Ru (2 at 3.09, 2 at 3.16 and 2 at 3.18 Å)"}, "lowest_mixture_of_other_formulas": [{"formula": "NbRu", "space_group": "Immm", "share_of_atoms": 0.5, "formation_energy_eV_per_atom": -0.309, "structure_is_by_analogy": true}, {"formula": "Nb2Ru", "space_group": "P-3m1", "share_of_atoms": 0.375, "formation_energy_eV_per_atom": -0.275, "structure_is_from": "OQMD"}, {"formula": "V2Ru", "space_group": "I4/mmm", "share_of_atoms": 0.125, "formation_energy_eV_per_atom": -0.374, "structure_is_from": "OQMD"}], "energy_above_that_mixture_meV_per_atom": 34}, "notes_on_the_results": {"notes": ["No lower state came from starting with parallel or opposed spins. The first, coarse run had moments, which died in the relaxation."]}, "run_times": {"relaxation_and_ground_state": ["The learned potential PET-OMat, first guess at the structure, which DFT may not use (12 atoms): 6 s on 4 vCPUs (AMD EPYC).", "r²SCAN single point, 15 runs (12 atoms): from 9 s (192 k-points, light settings) to 50 s (162 k-points, spin-polarised, light settings) on 4 vCPUs (Intel Xeon), summing to 6.7 min.", "r²SCAN single point, 6 runs: from 8 s (12 atoms, 480 k-points) to 42 s (24 atoms, 96 k-points, spin-polarised, light settings) on 16 vCPUs, summing to 2.5 min.", "r²SCAN relaxation, 3 runs (12 atoms): from 15 s (480 k-points, 5 steps) to 51 s (192 k-points, spin-polarised, 7 steps) on 16 vCPUs (Intel Xeon), summing to 97 s.", "r²SCAN single point with band energies (12 atoms, 270 k-points, bands at 214 k-points): 15 s on 16 vCPUs (Intel Xeon).", "Together these used 97 vCPU-minutes."]}}